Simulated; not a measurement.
{"formula": "Sr2BiRuO6", "space_group": "C2/m", "property": "refractive index and optical absorption", "method": {"name": "r²SCAN by independent particles, moved to HSE06's gap, without excitons, local fields, phonons or spin–orbit coupling", "program": "dft", "known_error": "We have no test on magnets, and in our tests on 54 other crystals with direct gaps over 1.2 eV, it missed the refractive index measured below the gap by 3% on average."}, "notes": ["In a magnet one shift for all transitions is crude, and those within an ion's own shell, which colour many such crystals, are missing. With Bi, spin–orbit coupling could lower the edge by anything from almost nothing to about 1.2 eV, and no value from this spectrum is corrected for that. If p, d or f levels of Bi form a band edge, spin–orbit coupling mixes them, which can brighten a weak or forbidden transition, though not one that parity forbids.", "Spin–orbit coupling, which is left out, may change the gap and this spectrum.", "The onsets share the error of HSE06's gap. In our one test on a magnet of a 4d or 5d metal HSE06's gap was about 2 eV wider than the measured one, and in 44 magnetic insulators of 3d metals it missed by 0.7 eV on average.", "The remaining notes are on the crystal's structure and ground state.", "With spin–orbit coupling a gap in r²SCAN is usually too narrow, so it needn't be nearer the real one than the gap without.", "The magnetic orders were compared without spin–orbit coupling, which is strong on Ru, and can change which is lowest.", "r²SCAN can choose the wrong magnetic order, or give one to a crystal that really has none."], "caution": "The crystal's structure or ground state is in some doubt; see the notes after the results.", "values": {"refractive_index_at_long_wavelengths": 2.76, "electronic_permittivity": 7.62, "refractive_index_at_589_nm": 2.73, "refractive_index_at_589_nm_by_polarisation": {"along b": 2.62, "nearly perpendicular to the bc plane": 2.9, "at 8° from c": 2.67}, "birefringence_at_long_wavelengths": 0.109, "birefringence_at_589_nm": 0.282, "abbe_number": null, "onset_of_direct_absorption_at_1_per_μm_eV": 1.38, "onset_above_band_gap_eV": 0.1, "onset_of_direct_absorption_at_10_per_μm_eV": 1.7, "direct_absorption_at_589_nm_per_μm": 30, "efficiency_of_an_ideal_solar_cell_0.5_μm_thick_by_direct_absorption_percent": 30.3}, "structure": {"cell": {"a": 10.013, "b": 5.824, "c": 5.936, "beta": 124.28}, "sites": [["Sr", "4i", 0.2449, 0, 0.7297], ["Bi", "2a", 0, 0, 0], ["Ru", "2d", 0, 0.5, 0.5], ["O", "4i", 0.274, 0, 0.179], ["O", "8j", 0.055, 0.2646, 0.3289]], "relaxed_in": "r²SCAN", "starting_structure": "a calculated one, made by putting other elements into a structure from the Materials Project or the Crystallography Open Database and relaxing it with the learned potential PET-OMat"}, "ground_state": {"method": "r²SCAN", "program": "dft", "energy_above_hull_meV_per_atom": 35, "magnetic_order": "antiferromagnetic"}, "notes_on_the_results": {"notes": ["Every transition is moved up by 0.59 eV, which makes the least direct gap 1.34 eV, as in HSE06. The band gap in HSE06 is 1.28 eV, and without phonons nothing is absorbed between the two.", "The transition across r²SCAN's least direct gap is weak: its Kane energy 2|p|²/m is 0.54 eV, as a mean over polarisations. The first transition at that point whose mean Kane energy is 1 eV or more lies 1.43 eV higher.", "The polarisations' onsets lie close together: their spread, from where one reaches 1 per μm to where all do, is 0.04 eV.", "Up to 8 eV, the mean ε₂, smoothed by 0.1 eV, has peaks of 6.8 at 2.0 eV, 9.4 at 3.8 eV and 5.3 at 5.1 eV.", "Light of 589 nm lies above the direct gap, so the index there is the real part of a complex one, which we haven't tested and which can change fast with the wavelength. The mean index doesn't rise from 656 nm to 486, where it is 3.21 and 2.36, so it has no Abbe number.", "Sunlight (AM1.5G) offers 36.4 mA/cm² above the band gap of 1.28 eV, of which a film 500 nm thick on a mirror, with no reflection at its front, absorbs 33.6 by direct transitions. With only the radiative loss of a perfect absorber with that gap, a film's efficiency would be 30.3%.", "The remaining notes are on the crystal's structure and ground state.", "Without a U, the gap in r²SCAN of a compound with moments on an open d shell can be several times too narrow."]}, "run_times": {"this_property": ["HSE06 single point with band energies (20 atoms, 24 k-points, bands at 5 k-points, spin-polarised): 41 s on 16 vCPUs (AMD EPYC).", "r²SCAN single point with independent-particle optics (20 atoms, 150 k-points, 75-point k-mesh for the optics, 178 bands, k·p interpolation between the k-points, spin-polarised): 93 s on 16 vCPUs (Intel Xeon).", "r²SCAN single point with independent-particle optics (20 atoms, 150 k-points, 1 k-point for the optics, 57 empty bands, spin-polarised): 66 s on 16 vCPUs (Intel Xeon).", "Together these used 53 vCPU-minutes."]}}